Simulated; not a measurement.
{"material": "AlN with Li on 12.5% of the cation sites and P on 12.5% of the cation sites, stress-free", "series": ["AlN with 6 Li on cation sites and 6 X on cation sites, in a cell of 48 formula units, stress-free: the element X changes", "AlN with n Li on cation sites and n P on cation sites, in a cell of 48 formula units, stress-free: the number n changes"], "method": "Plane-wave PAW DFT in our DFT code, with static nuclei, in a neutral periodic cell of 48 formula units, Al36Li6P6N48. Structures were searched with the learned potential PET-MAD, which also proposed the steps, and relaxed on r²SCAN+rVV10's forces at the k-point (¼, ¼, ¼). Values in r²SCAN, PBEsol and LDA are each relaxed again in that functional, on its own lattice, and HSE06's are single points on the r²SCAN+rVV10 structures. Energies, gaps and charges are taken on four k-points that include Γ, after a search for lower electronic states, which also tries spin in the main method, and in the others if the gap is narrow. A gap is between the last filled and the first empty level there, a defect's included. The smooth cutoff is centred at 570 eV, or 510 eV in HSE06. The cell's size and c/a are free, and it keeps its hexagonal shape. The cations are in one fixed quasi-random arrangement. Coordinations are Hoppe's effective ones, with their weighted bond lengths. The dopants' and vacancies' sites aren't searched again in the reversed state, so it can differ in energy. Uniform reversal is a climbing elastic band on which the columns of atoms along c are held in step. The atoms are otherwise free. A barrier is its top over the starting state. That top wasn't tested for a second unstable direction, so a lower way may lie beside it. The polarisation is half the charge that a reversal moves along c, by Berry phases. Those phases, and the images' and the reversed state's energies, are at (¼, ¼, ¼). The steepest slope is the field along c at which the band's own path would run downhill throughout. Nothing is relaxed in a field, so it only estimates the intrinsic coercive field. Real films switch by nuclei and moving walls, at lower fields. The free path holds no atoms, and its barrier depends on the cell's size. It was searched with PET-MAD, on which its way between the saddles rests. The other methods have only the saddle that is highest in the main one.", "known_errors": ["The checks against measurements give mean differences, for r²SCAN+rVV10 unless another method is named. Our marks were set beforehand. A value's is in brackets, and changes between compositions or stresses have to be within 50% of their size, with 80% going the right way.", "The polarisation, against the remanent one of AlScN, AlBN, AlYN, AlGdN, GaScN and ZnMgO films: 7% off on 15 values (mark 10%); the changes are 37% off; 6 of 6 go the right way. This met our marks.", "The steepest slope of a uniform reversal's energy against its polarisation, in stress-free cells, against alloy films' coercive fields: 4.0 times as large on 9 values (mark 50%). This missed our marks. In clamped AlScN it's 6 times. Films switch by nuclei and moving walls.", "That slope's relative changes, against those of coercive fields: the changes are 39% off; 12 of 14 go the right way. This met our marks.", "Barriers have no measured values. Other dopants weren't checked, nor the effects of vacancies.", "VASP's r²SCAN+rVV10 differs by 1% on 6 barriers (of 228 meV per formula unit on average).", "In undoped crystals, on 24 barriers (of 409 meV per formula unit on average), the differences from the RPA are 3% for r²SCAN+rVV10, 4% for r²SCAN, 8% for PBEsol, 4% for LDA and 2% for HSE06.", "The free path is searched twice, the second time harder, and the lower sound one is kept. ", "Our DFT code warns that the Berry phases' mesh is coarse, but 2×2×4 k-points changed 7 polarisations by 0.2% at most.", "Another quasi-random arrangement of the dopants changed 12 uniform barriers by 4% on average, and 19 meV per formula unit at most."], "starting_state": {"r²SCAN+rVV10": {"a_A": 3.093, "c_A": 4.943, "c_over_a": 1.598, "mean_u": 0.3874, "least_and_most_buckling_of_a_column_A": [-0.09, 0.73], "volume_per_cation_site_A3": 20.48, "by_element": {"Al": {"coordination": 3.7, "bond_A": 1.87, "bader_charge_e": 2.5}, "P": {"coordination": 3.8, "bond_A": 1.671, "bader_charge_e": 3.47}, "Li": {"coordination": 3.6, "bond_A": 1.981, "bader_charge_e": 0.87}, "N": {"coordination": 3.4, "bond_A": 1.828, "bader_charge_e": -2.42}}}, "gap_eV": {"r²SCAN+rVV10": 1.02, "HSE06": 1.83}}, "uniform_reversal": {"by the layered hexagonal structure": {"motion": "Each buckled layer flattens, and buckles the other way.", "barrier_meV_per_formula_unit": {"r²SCAN+rVV10": 150.1, "r²SCAN": 159.2, "PBEsol": 118.0, "LDA": 112.5, "HSE06": 147.8}, "polarisation_uC_per_cm2": {"r²SCAN+rVV10": 130.8, "r²SCAN": 130.6, "PBEsol": 129.6, "LDA": 131.6}, "steepest_slope_as_a_field_there_and_back_MV_per_cm": {"r²SCAN+rVV10": [20.7, 27.9], "r²SCAN": [21.7, 28.0], "PBEsol": [17.1, 25.4], "LDA": [16.7, 26.4]}, "reversed_state's_energy_meV_per_formula_unit": {"r²SCAN+rVV10": -53.1, "r²SCAN": -52.8, "PBEsol": -50.7, "LDA": -52.5}, "r²SCAN+rVV10": {"anions'_mean_travel_against_the_cations_A": 1.129, "effective_charge_of_an_anion_over_that_travel_e": -2.96, "images": {"charge_switched_uC_per_cm2": [0.0, 8.7, 22.4, 41.1, 63.9, 88.0, 112.4, 154.5, 186.3, 211.0, 230.1, 244.6, 254.3, 259.4, 261.7], "energy_meV_per_formula_unit": [0.0, 12.9, 48.3, 92.0, 125.8, 144.7, 150.4, 140.7, 115.9, 78.6, 37.0, 2.4, -22.2, -35.8, -53.1], "largest_force_left_eV_per_A": 0.07}}, "top": {"r²SCAN+rVV10": {"a_A": 3.266, "c_A": 4.182, "c_over_a": 1.28, "mean_u": 0.4861, "least_and_most_buckling_of_a_column_A": [-0.29, 0.39], "volume_per_cation_site_A3": 19.32, "by_element": {"Al": {"coordination": 4.2, "bond_A": 1.916, "bader_charge_e": 2.52}, "P": {"coordination": 4.0, "bond_A": 1.7, "bader_charge_e": 3.41}, "Li": {"coordination": 4.5, "bond_A": 2.044, "bader_charge_e": 0.87}, "N": {"coordination": 3.9, "bond_A": 1.872, "bader_charge_e": -2.42}}}, "gap_eV": {"r²SCAN+rVV10": 0.88, "HSE06": 1.68}}}}, "lowest_free_path_found": {"search": "PET-MAD relaxed 10 paths, towards 1 reversed state. The one that was kept, by its r²SCAN+rVV10 top, began as the route by the layered hexagonal structure, taken by single columns. It has 17 high summits in PET-MAD, of which r²SCAN+rVV10 refined 1.", "barrier_meV_per_formula_unit": {"r²SCAN+rVV10": 45.7, "r²SCAN": 42.7, "PBEsol": 45.7, "LDA": 47.9, "HSE06": 43.1}, "r²SCAN+rVV10": {"barrier_eV_per_cell": 2.19, "barrier_over_the_lowest_uniform_one": 0.3, "columns_at_the_top": {"under a fifth of the way": 14, "on their way": 3, "over four fifths of the way": 7}}, "top": {"r²SCAN+rVV10": {"a_A": 3.103, "c_A": 4.99, "c_over_a": 1.608, "mean_u": 0.4697, "least_and_most_buckling_of_a_column_A": [-0.78, 0.73], "volume_per_cation_site_A3": 20.81, "by_element": {"Al": {"coordination": 3.7, "bond_A": 1.868, "bader_charge_e": 2.5}, "P": {"coordination": 3.7, "bond_A": 1.669, "bader_charge_e": 3.46}, "Li": {"coordination": 3.6, "bond_A": 1.982, "bader_charge_e": 0.87}, "N": {"coordination": 3.4, "bond_A": 1.827, "bader_charge_e": -2.42}}}, "gap_eV": {"r²SCAN+rVV10": 0.65, "HSE06": 1.45}}}, "changes": {"from": "AlN, stress-free", "the barrier to uniform reversal by the layered hexagonal structure, in meV per formula unit": {"r²SCAN+rVV10": -76.1, "r²SCAN": -75.6, "PBEsol": -76.5, "LDA": -81.6, "HSE06": -75.8, "methods_agree_on_the_sign": "yes"}, "the barrier on the lowest free path found, in meV per formula unit": {"r²SCAN+rVV10": -49.3, "r²SCAN": -48.7, "PBEsol": -46.8, "LDA": -48.1, "HSE06": -48.9, "methods_agree_on_the_sign": "yes"}, "the polarisation that reverses by the layered hexagonal structure, in μC/cm²": {"r²SCAN+rVV10": -4.2, "r²SCAN": -4.1, "PBEsol": -4.2, "LDA": -4.4, "methods_agree_on_the_sign": "yes"}}, "r²SCAN+rVV10_structure_at_the_top_by_the_layered_hexagonal_structure": {"cell_A": [[9.799, 0.0, 0.0], [0.0, 11.315, 0.0], [0.0, 0.0, 8.364]], "fractional_positions": {"Al": "0.0076 0.9898 0.9795; 0.1739 0.2472 0.9652; 0.0080 0.1649 0.2215; 0.1689 0.4130 0.2135; 0.9990 0.9950 0.4734; 0.1727 0.2431 0.4876; 0.9988 0.1631 0.7310; 0.1589 0.4119 0.7354; 0.0019 0.5022 0.9713; 0.0052 0.6661 0.2319; 0.1838 0.9214 0.2456; 0.0044 0.5018 0.4784; 0.1688 0.7457 0.4823; 0.9906 0.6667 0.7182; 0.1768 0.9240 0.7073; 0.3390 0.1710 0.2294; 0.4918 0.4178 0.2159; 0.4890 0.2546 0.5161; 0.3286 0.5052 0.9640; 0.4889 0.7490 0.9519; 0.4993 0.9420 0.2052; 0.5063 0.7490 0.4829; 0.5021 0.9222 0.7432; 0.8309 0.2511 0.9712; 0.6559 0.1799 0.2281; 0.6623 0.0001 0.4675; 0.8319 0.2468 0.4824; 0.6640 0.1656 0.7290; 0.8357 0.4149 0.7250; 0.6641 0.4925 0.9566; 0.8304 0.7536 0.9766; 0.8278 0.9318 0.2118; 0.6596 0.4979 0.4943; 0.8289 0.7546 0.4686; 0.6698 0.6678 0.7328; 0.8286 0.9227 0.7410", "P": "0.1688 0.7494 0.9222; 0.4960 0.2598 0.9460; 0.3348 0.6490 0.2402; 0.3336 0.4971 0.5278; 0.8356 0.4176 0.2285; 0.6649 0.6528 0.2192", "Li": "0.3414 0.9982 0.9671; 0.3466 0.0045 0.4820; 0.3339 0.1547 0.7244; 0.5010 0.4237 0.7281; 0.3379 0.6718 0.7086; 0.6642 0.0062 0.9849", "N": "0.0081 0.9971 0.2155; 0.1641 0.2543 0.2137; 0.9966 0.1661 0.4616; 0.1857 0.4331 0.4614; 0.0004 0.9986 0.7204; 0.1510 0.2548 0.7195; 0.9973 0.1633 0.9748; 0.1625 0.4203 0.9699; 0.9861 0.4936 0.2207; 0.1934 0.7285 0.2505; 0.9955 0.6664 0.4621; 0.1559 0.9046 0.4685; 0.9964 0.5011 0.7147; 0.1552 0.7454 0.7224; 0.0181 0.6702 0.9729; 0.1567 0.8834 0.9695; 0.3300 0.0102 0.2095; 0.5006 0.2625 0.2050; 0.3368 0.1826 0.4589; 0.4784 0.4334 0.4652; 0.3387 0.9873 0.7254; 0.5097 0.2585 0.7379; 0.3511 0.1966 0.9773; 0.4973 0.4175 0.9777; 0.3269 0.5105 0.1852; 0.4957 0.6957 0.2260; 0.3374 0.6395 0.4623; 0.5138 0.9011 0.4387; 0.3189 0.4978 0.7131; 0.5130 0.7481 0.7202; 0.3095 0.6756 0.9729; 0.5138 0.8988 0.9932; 0.6734 0.0209 0.2297; 0.8327 0.2721 0.2158; 0.6606 0.1817 0.4728; 0.8338 0.4186 0.4516; 0.6683 0.0031 0.7042; 0.8351 0.2529 0.7221; 0.6518 0.1943 0.9697; 0.8362 0.4221 0.9832; 0.6809 0.4967 0.2181; 0.8157 0.7311 0.2129; 0.6699 0.6587 0.4426; 0.8340 0.9143 0.4568; 0.6810 0.5060 0.7185; 0.8300 0.7499 0.7253; 0.6619 0.6566 0.9941; 0.8418 0.9122 0.9781"}}, "run_times": ["one route's r²SCAN+rVV10 relaxations and elastic bands in our DFT code, with starts and steps from PET-MAD (96 atoms): 1,255 s on 8 vCPUs (AMD EPYC 9755).", "a search for paths with PET-MAD, and its r²SCAN+rVV10 saddles in our DFT code, 2 runs (96 atoms): 2,423 to 8,026 s each on 16 vCPUs (AMD EPYC 9755, Intel Xeon 6975P-C).", "r²SCAN+rVV10 single points in our DFT code, with a search for lower electronic states and Bader charges (96 atoms): 620 s on 8 vCPUs (AMD EPYC 9755).", "the phases, bands and saddle relaxed again in r²SCAN, in our DFT code, with steps from PET-MAD (96 atoms): 566 s on 8 vCPUs (AMD EPYC 9755).", "r²SCAN single points in our DFT code, with a search for lower electronic states (96 atoms): 159 s on 8 vCPUs (AMD EPYC 9755).", "the phases, bands and saddle relaxed again in PBEsol, in our DFT code, with steps from PET-MAD (96 atoms): 510 s on 8 vCPUs (AMD EPYC 9755).", "PBEsol single points in our DFT code, with a search for lower electronic states (96 atoms): 240 s on 8 vCPUs (AMD EPYC 9755).", "the phases, bands and saddle relaxed again in LDA, in our DFT code, with steps from PET-MAD (96 atoms): 325 s on 8 vCPUs (AMD EPYC 9755).", "LDA single points in our DFT code, with a search for lower electronic states (96 atoms): 291 s on 8 vCPUs (AMD EPYC 9755).", "HSE06 single points in our DFT code, with a search for lower electronic states (96 atoms): 72 s on one H100.", "r²SCAN+rVV10 single points in our DFT code, with a search for lower electronic states and Berry phases (96 atoms): 175 s on 8 vCPUs (AMD EPYC 9755).", "r²SCAN single points in our DFT code, with a search for lower electronic states and Berry phases (96 atoms): 125 s on 8 vCPUs (AMD EPYC 9755).", "PBEsol single points in our DFT code, with a search for lower electronic states and Berry phases (96 atoms): 124 s on 8 vCPUs (AMD EPYC 9755).", "LDA single points in our DFT code, with a search for lower electronic states and Berry phases (96 atoms): 90 s on 8 vCPUs (AMD EPYC 9755)."]}